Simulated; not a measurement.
{"formula": "Hg5TeS4", "space_group": "P3m1", "property": "orbital make-up of the electronic states", "method": {"name": "r²SCAN+rVV10, with Löwdin's projections of the states", "program": "our DFT code", "known_error": "In our tests on 61 crystals, our DFT code and VASP agreed within 0.05 eV on a centre and 1 point on a share nine times in ten, but another choice of orbitals often changes a share by 10 to 60% of itself, and typically moves a centre by 0.1 eV, or by 0.3 for an early metal's d and 0.7 for a metal's p."}, "notes": ["Our DFT code projects the states on free atoms' orbitals, made orthogonal by Löwdin's method, and our own script averages over energy, so counts and shares are approximate.", "A shell's centre is the mean energy of the middle 80% of its filled states, over all its element's atoms, and its marks are the means around their 10% and 90% points. Its count includes its share of the bonds, so a formally empty shell has one too.", "Energies are from the Fermi level, and states are counted down to −17 eV. A shell may have gaps between its marks, so its centre is a mean and needn't be a level. Weight in a distant band can pull a mark far out, and the centre too.", "Densities of states are of both spins, and are converged to about 5%, except beside narrow peaks and in dips. Those at the Fermi level are averaged over about 0.1 eV, so beside a steep edge they take in its tail.", "The rest of the states lies in shells that aren't named, such as most elements' outer s, or in no orbital, as between the atoms. Most metals' empty p shells aren't projected on, so their neighbours' counts and shares take in part of that weight.", "These states are calculated without spin–orbit coupling, which would split Hg 5d and Te 5p."], "caution": "The crystal's structure or ground state is in some doubt; see the notes after the results.", "values": {"filled_shells": {"Hg 5d": {"electrons_per_atom": 10.0, "centre_eV": -7.29, "lower_mark_eV": -7.8, "upper_mark_eV": -5.7}, "Te 5s": {"electrons_per_atom": 1.9, "centre_eV": -11.48, "lower_mark_eV": -12.1, "upper_mark_eV": -6.3}, "Te 5p": {"electrons_per_atom": 4.9, "centre_eV": -2.67, "lower_mark_eV": -6.7, "upper_mark_eV": -0.8}, "S 3p": {"electrons_per_atom": 5.0, "centre_eV": -3.55, "lower_mark_eV": -7.5, "upper_mark_eV": -1.7}}, "states_at_the_fermi_level_per_eV_per_atom": 0.052, "mean_states_per_eV_per_atom_in_ranges_from_the_fermi_level": {"−1.5 to 0 eV": 0.2, "−0.3 to 0 eV": 0.065, "0 to 0.3 eV": 0.035, "0 to 1.5 eV": 0.13}, "shares_at_the_fermi_level_percent": {"Te 5p": 65, "S 3p": 13, "Hg 5d": 7, "the rest": 15}, "states_at_the_fermi_level_per_eV_per_atom_of_its_element": {"Hg 5d": 0.007, "Te 5s": 0.001, "Te 5p": 0.34, "S 3p": 0.017}}, "structure": {"cell": {"a": 4.249, "c": 34.92}, "sites": [["Hg", "1a", 0, 0, 0], ["Hg", "1a", 0, 0, 0.1915], ["Hg", "1a", 0, 0, 0.3826], ["Hg", "1a", 0, 0, 0.5746], ["Hg", "1a", 0, 0, 0.7882], ["Hg", "1b", "1/3", "2/3", 0.0958], ["Hg", "1b", "1/3", "2/3", 0.2871], ["Hg", "1b", "1/3", "2/3", 0.4782], ["Hg", "1b", "1/3", "2/3", 0.6926], ["Hg", "1b", "1/3", "2/3", 0.9052], ["Te", "1a", 0, 0, 0.6558], ["Te", "1a", 0, 0, 0.8685], ["S", "1a", 0, 0, 0.0732], ["S", "1a", 0, 0, 0.2651], ["S", "1a", 0, 0, 0.4566], ["S", "1b", "1/3", "2/3", 0.1692], ["S", "1b", "1/3", "2/3", 0.3609], ["S", "1b", "1/3", "2/3", 0.5523], ["S", "1b", "1/3", "2/3", 0.7646], ["S", "1b", "1/3", "2/3", 0.9771]], "relaxed_in": "r²SCAN+rVV10", "starting_structure": "a calculated one from the Alexandria database"}, "ground_state": {"method": "r²SCAN+rVV10", "program": "our DFT code", "energy_above_hull_meV_per_atom": 63, "magnetic_order": "none"}, "notes_on_the_results": {"notes": ["Within 1.5 eV of the Fermi level the density of states, per eV and atom and averaged over about 0.1 eV, is highest (0.54) at the lower end of that range. Within 1.5 eV of the Fermi level it is lowest (0.031) at +0.20 eV.", "The remaining notes are on the crystal's structure and ground state.", "The ground state's bands, in r²SCAN+rVV10, touch or overlap only slightly, and that functional can close a real gap."]}, "run_times": {"this_property": ["Our DFT code, r²SCAN+rVV10 single point with density of states (20 atoms, 300 k-points, 972-point k-mesh for the density of states): 2.3 min on 16 vCPUs (AMD EPYC)."]}}